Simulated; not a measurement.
{"formula": "Bi4MnS7", "space_group": "C2/m", "property": "thermal expansion", "method": {"name": "the quasi-harmonic approximation to first order (Grüneisen's relation), by finite displacements in r²SCAN", "program": "The DFT code for the forces and stresses, with our own scripts for the phonons and their sums", "known_error": "In our test of r²SCAN on 31 insulators without moments, mostly simple and all bonded in three dimensions, which left out unsettled results, the mean coefficient near 300 K was typically 9% from the measured one, and nine in ten were within 20%."}, "notes": ["Wavevectors q are in the reciprocal axes of the conventional cell.", "The vibrations are calculated without spin–orbit coupling, which can shift them with such heavy atoms.", "The remaining notes are on the crystal's structure and ground state.", "A non-collinear magnetic order, of which none was calculated, may be lower.", "The ground state's two gaps alone don't show whether spin–orbit coupling has inverted the bands.", "Without spin–orbit coupling, the gap in r²SCAN of a compound of Pb, Bi or Po can be far wider than the real one, as it is in PbTe and Bi₂Te₃.", "With spin–orbit coupling a gap in r²SCAN is usually too narrow, unless the bands are inverted, so it needn't be nearer the real one than the gap without.", "r²SCAN can choose the wrong magnetic order, or give one to a crystal that really has none."], "values": {"mean_linear_expansion_at_300_K_1e-6_per_K": null}, "structure": {"cell": {"a": 12.923, "b": 3.978, "c": 11.99, "beta": 104.75}, "sites": [["Bi", "4i", 0.1204, 0, 0.4257], ["Bi", "4i", 0.3198, 0, 0.1595], ["Mn", "2a", 0, 0, 0], ["S", "2d", 0, 0.5, 0.5], ["S", "4i", 0.0317, 0, 0.8051], ["S", "4i", 0.2566, 0, 0.6403], ["S", "4i", 0.3516, 0, 0.9524]], "relaxed_in": "r²SCAN", "starting_structure": "a measured one from the Crystallography Open Database"}, "ground_state": {"method": "r²SCAN", "program": "dft", "energy_above_hull_meV_per_atom": 7, "magnetic_order": "antiferromagnetic"}, "notes_on_the_results": {"notes": ["The expansion isn't settled, since its wavevectors have to be checked by a finer set, which would probably take longer than a run is given here. The numbers that follow may be far off, and aren't counted as results. The phonons are frozen waves at 2 special wavevectors, in supercells of up to 72 atoms, with the crystal pulled and pushed by up to 0.8%. The wavevectors were chosen from the lattice alone, since none of the learned potentials could guide the choice.", "At 300 K the mean linear coefficient is 14.2 × 10⁻⁶/K: 20.3 along a, 26.3 along b and −1.9 along c. The mean coefficient is 11.6 at 100 K, 13.7 at 200 K, 14.4 at 400 K and 14.5 at 500 K. By 700 K its length in one direction has changed by over 1.7%, beyond which this first-order theory isn't trusted. At face value, and if the crystal stays solid, it gives 14.6 at 700 K, 14.6 at 1000 K, 14.6 at 1300 K and an average of 14.5 from 300 to 1000 K, which isn't counted as a result. The modes and the stiffness are kept as at 0 K, so above 300 K a real crystal's coefficient usually rises further than these do.", "At 300 K the coefficient is the mean Grüneisen parameter, 0.97, times the heat capacity, 1.57 J/(K cm³), over three times the bulk modulus, 35.9 GPa by Reuss's bound, all at the volume that zero-point motion gives at 0 K. The first two multiply to the thermal pressure coefficient, by which the pressure rises at fixed volume: 1.53 MPa/K. The full quasi-harmonic approximation, which lets the crystal soften as it swells, gives 16.1 × 10⁻⁶/K, and in insulators tends to overshoot. Here the full approximation takes each frequency as a straight line in the strain. In our test on seven cubic crystals, a fifth to a third of its rise over the first-order value came from that simplification.", "The lowest third of the modes, at 53 cm⁻¹ on average and with 73% of their kinetic energy on Bi, have a Grüneisen parameter of 1.33, and add 6.8 × 10⁻⁶/K to the mean coefficient. For the middle third (146 cm⁻¹, 68% on S) those are 1.19 and 5.9, and for the highest (250 cm⁻¹, 93% on S) 0.34 and 1.5. Each parameter may be off by 0.4 or more. Modes with a negative Grüneisen parameter cancel 2% of what the rest adds.", "In so low a symmetry the expansion's principal directions needn't be the cell's axes. The three principal coefficients are −4.1, 20.3 and 26.3 × 10⁻⁶/K at 300 K. The lowest lies at 88° to a, 90° to b and 17° to c, and the highest at 90° to a, 0° to b and 90° to c. At that rate β changes by +0.45° for each 1000 K.", "Zero-point motion changes the static crystal's volume by +0.35%, and warming to 300 K by a further +1.01%, which makes 25.17 Å³ per atom. That takes the bulk modulus from the static crystal's 36.8 GPa to 33.9. The heat capacity at 300 K is 23.6 J/(K·mol of atoms) at constant volume, and 23.9 at constant pressure.", "The calculated modes' frequencies follow, in cm⁻¹ at the volume of 0 K, with each one's Grüneisen parameter under an even pressure in brackets. At q = (5/6, 1/6, −1/2), which stands for 66.7% of the zone: 26 (1.18), 32 (1.83), 38 (1.06), 41 (1.47), 43 (1.56), 50 (1.01), 51 (1.41), 58 (0.52), 60 (0.95), 65 (1.14), 71 (1.35), 78 (1.90), 91 (1.05), 97 (0.76), 103 (2.41), 110 (2.12), 119 (2.07), 154 (1.07), 159 (0.67), 163 (1.16), 167 (1.55), 177 (1.25), 188 (−0.03), 209 (0.67), 215 (−0.35), 216 (0.21), 222 (−0.29), 224 (0.33), 241 (0.26), 250 (0.79), 259 (0.93), 264 (0.41), 274 (0.59), 277 (−0.15), 290 (0.91), 294 (0.10). At q = (1/2, 1/2, 1/2), which stands for 33.3% of the zone: 30 (2.11), 43 (1.19), 44 (1.12), 49 (0.78), 52 (3.84), 53 (0.63), 59 (0.99), 61 (0.40), 68 (1.15), 68 (0.72), 71 (2.85), 88 (1.17), 97 (1.13), 106 (1.47), 114 (1.91), 117 (0.77), 126 (1.66), 137 (1.50), 156 (0.54), 166 (0.95), 171 (1.48), 181 (0.14), 204 (0.55), 206 (1.08), 214 (0.51), 214 (−0.02), 220 (0.00), 230 (0.46), 236 (0.99), 241 (0.36), 241 (0.24), 262 (0.97), 264 (0.73), 276 (−0.34), 282 (−0.27), 288 (1.12).", "In DFT the crystal has no imaginary mode at the wavevectors that were calculated for these numbers, at the volume that it has at rest. But in the learned potential PET-OMat, which relaxes the structure in place of DFT, the crystal has an imaginary mode of 40i cm⁻¹ at rest or under a slight strain. None of the distortions that DFT tried, which a separate search in learned potentials chose and which were frozen in with nothing relaxed, lowers its energy by as much as 0.3 meV per atom. If it has a very soft mode after all, so few wavevectors miss what that adds. Left out are defects, melting and other changes of phase, and any anharmonicity beyond the modes' shift with strain. The spins are held in their order of 0 K at every temperature, so the change of volume as that order is lost, as in Invar, is left out too, as is their heat capacity. Heat's excitation of an ion's low-lying d or f levels isn't calculated, so where such levels are unequally filled the axes can be far off.", "A separate calculation of its harmonic spectrum, by frozen waves, found no imaginary mode at its own wavevectors."]}, "run_times": {"this_property": ["The learned potential PET-OMat, relaxation, and quasi-harmonic phonons in supercells (12-atom unit cell): 1.9 min on 4 vCPUs (AMD EPYC).", "The learned potential PET-OMat, search for soft phonons and shears in small supercells, with nothing relaxed (24-atom unit cell, 6 irreducible q-points): 28 s on 4 vCPUs (AMD EPYC).", "The learned potential PET-MAD, search for soft phonons and shears in small supercells, with nothing relaxed (24-atom unit cell, 6 irreducible q-points): 38 s on 4 vCPUs (AMD EPYC).", "r²SCAN single point, 385 runs (spin-polarised): from 14 s (24 atoms, 40 k-points) to 12 min (72 atoms, 18 k-points) on 16 vCPUs, summing to 18 h.", "Together these used 295 vCPU-hours."]}}